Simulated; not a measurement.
{"formula": "In2SeS", "space_group": "R3m", "property": "Seebeck coefficient against doping and temperature", "of": {"carriers": "holes"}, "method": {"name": "Boltzmann equation at a constant relaxation time, on r²SCAN's bands with spin–orbit coupling and without rVV10", "program": "The DFT code and BoltzTraP2 26.3.1", "known_error": "In our tests on 18 doped crystals with gaps under 1 eV in r²SCAN, it missed 76 measured coefficients by 24 μV/K in the median, and nine in ten by under 100."}, "notes": ["BoltzTraP2 interpolated the bands from 605 k-points that symmetry leaves distinct, and misses further points near the edges by about 1 meV.", "The undoped values hang on the gap, and the coefficient above all on the assumption that electrons and holes have the same relaxation time.", "Each mass is that of one parabolic band with as many holes and the same conductivity or Seebeck coefficient. Those are of the holes alone, and count the undoped crystal's own among them.", "The values without an axis are for grains of all orientations side by side.", "While one sign of carrier conducts, the coefficient depends on how the relaxation time changes with energy, and not on its length. The second set of values has scattering in proportion to the density of states, which in doped crystals missed measurements by more, nearly always falling short, and sometimes had the wrong sign.", "The highest power factor is sought among the dopings of 10¹⁷ to 10²¹ per cm³ that give the coefficient the carriers' own sign, and leave the Fermi level within 0.5 eV of the gap.", "Doping only moves the Fermi level in the static crystal's bands, which is crude at 10²¹ per cm³. Phonon drag and polarons are left out, and whether the crystal can be so doped or so heated isn't calculated."], "caution": "Some of these results are doubtful; see the notes after them.", "structure": {"cell": {"a": 3.886, "c": 22.753}, "sites": [["In", "3a", 0, 0, 0], ["In", "3a", 0, 0, 0.1685], ["Se", "3a", 0, 0, 0.5751], ["S", "3a", 0, 0, 0.7754]], "relaxed_in": "r²SCAN+rVV10", "starting_structure": "a calculated one from the Alexandria database"}, "values": {"net_doping_per_cm3": [1e+18, 1e+19, 1e+20, 1e+21], "seebeck_coefficient_microvolt_per_K": {"300 K": [472, 295, 118, 29], "600 K": [-3, 227, 186, 59], "900 K": [-52, 7, 196, 88]}, "seebeck_coefficient_with_scattering_by_density_of_states_microvolt_per_K": {"300 K": [414, 252, 87, 9], "600 K": [-43, 162, 145, 22], "900 K": [-22, 19, 151, 38]}, "seebeck_coefficient_by_axis_microvolt_per_K": {"a": {"300 K": [422, 323, 150, 43], "600 K": [-268, 9, 225, 84], "900 K": [-229, -186, 176, 122]}, "c": {"300 K": [480, 291, 113, 22], "600 K": [205, 302, 176, 45], "900 K": [116, 157, 204, 69]}}, "conductivity_over_relaxation_time_1e18_per_ohm_m_s": {"300 K": [0.086, 0.83, 7.6, 52], "600 K": [0.73, 1.0, 6.9, 51], "900 K": [3.2, 3.2, 6.9, 50]}, "conductivity_over_relaxation_time_by_axis_1e18_per_ohm_m_s": {"a": {"300 K": [0.017, 0.16, 1.8, 26], "600 K": [0.48, 0.39, 2.0, 26], "900 K": [2.3, 2.1, 2.6, 27]}, "c": {"300 K": [0.22, 2.2, 19, 100], "600 K": [1.2, 2.2, 17, 100], "900 K": [4.9, 5.4, 15, 95]}}, "undoped_seebeck_coefficient_microvolt_per_K": {"300 K": -21, "600 K": -41, "900 K": -58}, "undoped_seebeck_coefficient_with_scattering_by_density_of_states_microvolt_per_K": {"300 K": -196, "600 K": -72, "900 K": -26}, "undoped_seebeck_coefficient_by_axis_microvolt_per_K": {"a": {"300 K": -452, "600 K": -290, "900 K": -233}, "c": {"300 K": 311, "600 K": 177, "900 K": 110}}, "undoped_conductivity_over_relaxation_time_1e18_per_ohm_m_s": {"300 K": 0.02, "600 K": 0.73, "900 K": 3.2}, "undoped_conductivity_over_relaxation_time_by_axis_1e18_per_ohm_m_s": {"a": {"300 K": 0.013, "600 K": 0.52, "900 K": 2.4}, "c": {"300 K": 0.034, "600 K": 1.2, "900 K": 4.9}}, "undoped_carriers_of_each_sign_per_cm3": {"300 K": 1.1e+17, "600 K": 4.6e+18, "900 K": 2.2e+19}, "fermi_level_below_the_valence_band_top_eV": {"300 K": [-0.09, -0.03, 0.06, 0.32], "600 K": [-0.15, -0.1, 0.03, 0.31], "900 K": [-0.15, -0.13, -0.01, 0.3]}, "conductivity_mass_in_electron_masses": {"300 K": [0.34, 0.34, 0.37, 0.55], "600 K": [0.39, 0.39, 0.41, 0.55], "900 K": [0.43, 0.43, 0.45, 0.57]}, "seebeck_mass_in_electron_masses": {"300 K": [0.98, 0.98, 0.95, 0.96], "600 K": [0.94, 0.94, 0.93, 0.99], "900 K": [0.94, 0.94, 0.94, 1.0]}, "highest_power_factor_over_relaxation_time_1e10_W_per_m_K2_s": {"300 K": 11, "600 K": 25, "900 K": 41}, "doping_at_that_power_factor_per_cm3": {"300 K": 6e+19, "600 K": 2e+20, "900 K": 4e+20}, "seebeck_coefficient_at_that_power_factor_microvolt_per_K": {"300 K": 153, "600 K": 152, "900 K": 131}, "gap_of_these_bands_eV": 0.27}, "ground_state": {"method": "r²SCAN+rVV10", "program": "dft", "energy_above_hull_meV_per_atom": 105, "magnetic_order": "none"}, "notes_on_the_results": {"notes": ["The undoped crystal's own electrons and holes change the coefficient by 10 μV/K or more up to 10¹⁸ per cm³ at 300 K, up to 10¹⁹ at 600 K and up to 10²⁰ at 900 K, and the second set's often at heavier doping and lower temperature too. Those values, of which some even have their sign reversed, hang on the gap, and on giving electrons and holes the same relaxation time. r²SCAN usually makes a gap too narrow. HSE06 gives these bands a gap of 0.49 eV.", "The bands have a gap of 0.27 eV, against a gap of 0.39 eV without spin–orbit coupling.", "Within 0.3 eV of their top, the valence bands have maxima at a point near k = (0.02, 0.06, 1.48) (one valley, with one spin). Here k is in the reciprocal axes of the conventional cell. Valleys with a barrier of under 15 meV between them count as one. Where the coupling parts the spins, a valley that is named for a point may lie beside it.", "The remaining notes are on the crystal's structure and ground state.", "In r²SCAN+rVV10, a gap as narrow as this crystal's is often half the real one, or less."]}, "run_times": {"this_property": ["r²SCAN single point, 2 runs (4 atoms): 2 s (100 k-points) and 4 s (400 k-points) on 4 vCPUs (Intel Xeon).", "r²SCAN single point with band energies, 3 runs (4 atoms, 256 k-points): from 6 s (bands at 38 k-points) to 10 s (bands at 151 k-points) on 4 vCPUs (Intel Xeon), summing to 23 s.", "r²SCAN+SOC single point with band energies (4 atoms, 242 k-points, bands at 50 k-points): 35 s on 4 vCPUs (Intel Xeon).", "r²SCAN+SOC single point with band energies, 3 runs (4 atoms, 242 k-points): from 15 s (bands at 123 k-points) to 30 s (bands at 259 k-points) on 16 vCPUs (Intel Xeon), summing to 67 s.", "BoltzTraP2, band interpolation and Boltzmann transport (4 atoms, 8 bands, 605 irreducible k-points): 49 s on 4 vCPUs (AMD EPYC).", "BoltzTraP2, band interpolation and search for valleys (4 atoms, 8 bands, 605 irreducible k-points): 45 s on 4 vCPUs (AMD EPYC).", "Together these used 28 vCPU-minutes."]}}